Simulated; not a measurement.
{"formula": "Cs2CaF4", "space_group": "I4/mmm", "property": "vacancy", "of": {"defect": "Ca vacancy", "charge": 0}, "method": {"name": "r²SCAN supercell, relaxed in a fixed cell", "program": "dft", "known_error": "In 25 pure metals the vacancy's energy was 0.3 eV from the measured one on average and up to 1.1 eV off, and five vacancies other than O's in compounds with a gap were 0.2 to 1.1 eV too low; no alloy or metallic compound was checked, and of magnetic compounds only two oxides, whose O vacancies were 0.3 and 0.9 eV too high."}, "notes": ["It is in a supercell of 63 atoms that repeats every 12.1 Å.", "In the compound the chemical potential of Ca is at most its element's, and wherever it is lower, the vacancy costs less by as much.", "Only the neutral defect was calculated, though in a crystal with a gap a charged one may cost less.", "The remaining notes are on the crystal's structure and ground state.", "The gap of a halide in r²SCAN is typically 25 to 35% too narrow, by our tests."], "caution": "Some of these results are doubtful; see the notes after them.", "structure": {"cell": {"a": 4.491, "c": 14.869}, "sites": [["Cs", "4e", 0, 0, 0.3508], ["Ca", "2a", 0, 0, 0], ["F", "4c", 0, 0.5, 0], ["F", "4e", 0, 0, 0.1513]], "relaxed_in": "r²SCAN", "starting_structure": "a calculated one from the Materials Project"}, "values": {"formation_energy_with_its_atom_put_in_its_element_eV": 13.87, "element_as": "fcc Ca (space group Fm-3m)", "change_of_net_moment_muB": 0.0}, "ground_state": {"method": "r²SCAN", "program": "dft", "energy_above_hull_meV_per_atom": 0, "magnetic_order": "none"}, "notes_on_the_results": {"notes": ["With no atom moved, it would take 15.27 eV in a run without spin, and perhaps far less with spin.", "Relaxing moves the nearest atoms: 6 F by between 0.72 Å inwards and 0.20 Å outwards. That counts only the distance from the site, and the whole move is up to 2.85 Å. The distances that shorten by 0.4 Å or more, to under 3.6 Å, are 1 Ca–F from 5.02 to 2.34 Å, 2 Cs–F from 5.48 to 3.56 Å, 2 F–F from 3.18 to 1.71 Å, 1 F–F from 4.49 to 2.90 Å, 2 F–F from 5.50 to 3.23 Å, 1 F–F from 6.36 to 3.38 Å and 1 more, which may include new bonds.", "The crystal's gap in r²SCAN is 7.04 eV, and the vacancy leaves 2.0 electrons in it, about 0.3 eV above the valence band, and 2.0 empty states in it, about 1.9 eV above the valence band. Further empty levels lie down to about 0.2 eV under the conduction band, and further filled levels lie up to about 0.3 eV above the valence band.", "Many real oxides, nitrides and halides trap a hole on one or two anions beside a cation's vacancy, and a functional without exact exchange tends to spread it. So such a vacancy's empty levels may lie much deeper in the gap, and nothing here shows that it is a shallow acceptor.", "A learned potential (PET-OMat) gave DFT its first guess. It also pushed the atoms around this vacancy to look for other minima, and the lowest that it reached in that way led DFT to the same energy as another starting structure. Two further starting structures for DFT had a new bond between two of the vacancy's anions. One of those gave the lowest form. Also relaxed: the same site from its first guess, 0.46 eV higher (its largest move is F's 0.37 Å)."]}, "run_times": {"this_property": ["The learned potential PET-OMat, relaxations of a supercell with a vacancy (62 atoms, 1 defect position): 91 s on 16 vCPUs (AMD EPYC).", "r²SCAN relaxation in a fixed cell, 10 runs (4 k-points): from 13 s (63 atoms, 5 steps) to 71 s (62 atoms, spin-polarised, 4 steps) on 16 vCPUs, summing to 6.8 min.", "r²SCAN single point, 15 runs (62 atoms): from 14 s to 64 s (both of those: 4 k-points, spin-polarised) on 16 vCPUs, summing to 8.9 min.", "r²SCAN single point, 8 runs: from 6 s (7 atoms, 36 k-points) to 1.9 min (62 atoms, 4 k-points, spin-polarised) on 4 vCPUs (Intel Xeon), summing to 9.4 min.", "Together these used 5.2 vCPU-hours.", "Its runs, timed or not, include those on the perfect crystal, but not any shared ones behind its element's energy."]}}